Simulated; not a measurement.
{"formula": "AgBi2TaO6", "space_group": "P2_1/c", "property": "band gap", "method": {"name": "HSE06, without phonons or spin–orbit coupling, but for the values that name the coupling", "program": "dft", "known_error": "In our tests on 25 oxides of early transition metals to which it gave 2 to 4 eV, HSE06 missed the measured gap, mostly an edge of absorption, by 0.4 eV on average, and was usually too wide."}, "notes": ["The change that spin–orbit coupling makes to the gap is from HSE06 made self-consistent with it.", "Coordinates of k are in the reciprocal axes of the conventional cell."], "values": {"band_gap_eV": 3.22, "gap_type": "indirect", "valence_top_at": "zone-boundary point k = (0, 0.5, 0.5)", "conduction_bottom_at": "Γ", "least_direct_gap_eV": 3.72, "least_direct_gap_at": "Γ", "band_gap_with_spin_orbit_eV": 3.03, "least_direct_gap_with_spin_orbit_eV": 3.54}, "structure": {"cell": {"a": 5.742, "b": 5.26, "c": 11.191, "beta": 119.12}, "sites": [["Ag", "2a", 0, 0, 0], ["Bi", "4e", 0.2071, 0.0449, 0.7182], ["Ta", "2d", 0.5, 0, 0.5], ["O", "4e", 0.1573, 0.1953, 0.4232], ["O", "4e", 0.3015, 0.7636, 0.8653], ["O", "4e", 0.4164, 0.6732, 0.1356]], "relaxed_in": "r²SCAN", "starting_structure": "a calculated one from the Alexandria database"}, "ground_state": {"method": "r²SCAN", "program": "dft", "energy_above_hull_meV_per_atom": 51, "band_gap_eV": 2.34, "band_gap_with_spin_orbit_eV": 2.17, "magnetic_order": "none"}, "run_times": {"this_property": ["HSE06 single point with band energies (20 atoms, 32 k-points, bands at 5 k-points): 30 s on 16 vCPUs (Intel Xeon).", "HSE06 single point (20 atoms, 18 k-points): 14 s on 16 vCPUs (AMD EPYC).", "HSE06+SOC single point (20 atoms, 18 k-points): 1.7 min on 16 vCPUs (AMD EPYC).", "Together these used 39 vCPU-minutes."]}}